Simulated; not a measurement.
{"formula": "SrNi2V2O8·2H2O", "space_group": "C2/m", "property": "effective masses", "method": {"name": "r²SCAN+U without spin–orbit coupling or phonons, as the bare bands' conductivity masses, averaged over each edge's carriers at 300 K", "program": "The DFT code and BoltzTraP2 26.3.1"}, "notes": ["A carrier's mass is the harmonic mean over directions.", "The distance to the next band is the least at one k-point, among the states within 0.1 eV of the edge.", "The moments are held in their order, which a real crystal may have lost at 300 K. Another order, even of nearly the same energy, can halve or double a heavy mass.", "These masses can depend strongly on the U, and with the same U two codes differed by a quarter in one of our tests. Real carriers in such a crystal may hop as small polarons, which are left out.", "The remaining notes are on the crystal's structure and ground state.", "In our tests on oxides of divalent Mn or Ni, the gap in r²SCAN with a U was mostly too narrow, by up to 1.8 eV.", "r²SCAN+U can choose the wrong magnetic order, or give one to a crystal that really has none."], "caution": "Some of these results are doubtful; see the notes after them.", "structure": {"cell": {"a": 9.305, "b": 6.143, "c": 7.59, "beta": 114.76}, "sites": [["Sr", "2a", 0, 0, 0], ["Ni", "4f", 0.25, 0.25, 0.5], ["V", "4i", 0.4181, 0, 0.2274], ["O", "4i", 0.1816, 0, 0.6357], ["O", "4i", 0.2865, 0, 0.9934], ["O", "4i", 0.3043, 0, 0.3608], ["O", "8j", 0.0324, 0.2692, 0.2727], ["H", "4i", 0.0747, 0, 0.6279], ["H", "4i", 0.2443, 0, 0.7851]], "relaxed_in": "r²SCAN+U (U = 2.4 eV on Ni and 1 eV on V)", "starting_structure": "a calculated one from the Open Quantum Materials Database"}, "values": {"electron_mass_mₑ": 16, "electron_masses_by_direction_mₑ": {"along b": 13, "at 19° from the normal to the ab plane": 16, "at 19° from a": 21}, "electron_density_of_states_mass_mₑ": 19, "effective_density_of_conduction_states_at_300_K_per_cm3": 2e+21, "distance_to_the_next_conduction_band_of_its_spin_eV": 0.0, "hole_mass_mₑ": 3.2, "hole_masses_by_direction_mₑ": {"along b": 1.9, "at 2° from the normal to the bc plane": 3.4, "at 2° from c": 9.1}, "hole_density_of_states_mass_mₑ": 3.1, "effective_density_of_valence_states_at_300_K_per_cm3": 1.4e+20, "distance_to_the_next_valence_band_of_its_spin_eV": 0.48}, "ground_state": {"method": "r²SCAN+U", "program": "dft", "energy_above_hull_meV_per_atom": 3, "magnetic_order": "antiferromagnetic", "kind_of_order_is_decided_in_this_method": false}, "notes_on_the_results": {"notes": ["The magnetic cell is twice as large as the crystal's primitive cell. That folds the bands, so the next band can be the same one, brought from another wavevector.", "The remaining notes are on the crystal's structure and ground state.", "The magnetic order is undecided, since the lowest states are too close to rank with confidence.", "The gap depends on the order: in r²SCAN+U and on the same k-points, another state, with a net moment of 4.0 μB per formula unit, has a gap that is 0.19 eV narrower."], "on_the_method": {"known_error": "We have no test on magnets or on bands as narrow as its electrons' and holes', whose masses depend strongly on the functional and the U, and whose real carriers often hop as small polarons."}}, "run_times": {"this_property": ["r²SCAN+U single point with band energies, 7 runs (38 atoms, 96 k-points, spin-polarised): from 47 s (bands at 89 k-points) to 3.2 min (bands at 160 k-points) on 16 vCPUs (Intel Xeon), summing to 15 min.", "BoltzTraP2, band interpolation and Boltzmann transport (38 atoms, 20 bands, 385 irreducible k-points): 6 s on 4 vCPUs (AMD EPYC).", "Together these used 4.0 vCPU-hours."]}}